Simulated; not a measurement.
{"formula": "Y3BiSb2", "space_group": "P-3m1", "property": "band gap", "method": {"name": "HSE06, without phonons or spin–orbit coupling, but for the values that name the coupling", "program": "dft", "known_error": "In our tests HSE06 closed several narrow gaps, of up to 0.3 eV, and an optical one of 0.75 eV. A zero can also be false where the real crystal has a lower symmetry."}, "structure": {"cell": {"a": 4.394, "c": 10.784}, "sites": [["Y", "1a", 0, 0, 0], ["Y", "2d", "1/3", "2/3", 0.3288], ["Bi", "1b", 0, 0, 0.5], ["Sb", "2d", "1/3", "2/3", 0.835]], "relaxed_in": "r²SCAN+rVV10", "starting_structure": "a calculated one from the Open Quantum Materials Database"}, "values": {"band_gap_eV": 0.0, "band_gap_with_spin_orbit_eV": 0.0}, "ground_state": {"method": "r²SCAN+rVV10", "program": "dft", "energy_above_hull_meV_per_atom": 0, "band_gap_eV": 0.0, "band_gap_with_spin_orbit_eV": 0.0, "magnetic_order": "none"}, "notes_on_the_results": {"notes": ["When HSE06 is made self-consistent with spin–orbit coupling, there is still no gap."]}, "run_times": {"this_property": ["HSE06 single point with band energies (6 atoms, 72 k-points, bands at 2 k-points): 35 s on 16 vCPUs (AMD EPYC).", "r²SCAN+SOC single point with band energies (6 atoms, 144 k-points, with a search for the band edges over many further k-points): 10 s on 16 vCPUs (AMD EPYC).", "HSE06+SOC single point (6 atoms, 72 k-points): 2.3 min on 16 vCPUs (AMD EPYC).", "r²SCAN single point, 2 runs (6 atoms): 4 s (81 k-points) and 12 s (605 k-points) on 4 vCPUs (AMD EPYC).", "r²SCAN single point with band energies (6 atoms, 243 k-points, bands at 139 k-points): 15 s on 4 vCPUs (AMD EPYC).", "Together these used 50 vCPU-minutes."]}}